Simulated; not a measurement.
{"formula": "Ba3Ru2IrO9", "space_group": "R-3m", "property": "band gap", "method": {"name": "HSE06, without phonons or spin–orbit coupling", "program": "dft", "known_error": "In our tests HSE06 left no gap in two magnets that are measured to have one of about 1 eV or more."}, "notes": ["The calculation keeps the crystal's symmetry, so it could miss a gap that needs orbitals or charges to order, or atoms to pair.", "Spin–orbit coupling, which is left out, can open a gap in a partly filled 4d or 5d shell.", "The remaining notes are on the crystal's structure and ground state.", "Without a U, r²SCAN can turn an insulating oxide or halide with moments into a metal.", "The magnetic orders were compared without spin–orbit coupling, which is strong on Ru, and can change which is lowest.", "r²SCAN can give a metal moments that are too large, or that the real one lacks, and can choose the wrong order."], "caution": "The crystal's structure or ground state is in some doubt; see the notes after the results.", "values": {"band_gap_eV": 0.0}, "structure": {"cell": {"a": 5.766, "c": 21.775}, "sites": [["Ba", "3a", 0, 0, 0], ["Ba", "6c", 0, 0, 0.2185], ["Ru", "6c", 0, 0, 0.383], ["Ir", "3b", 0, 0, 0.5], ["O", "9e", 0.5, 0, 0], ["O", "18h", 0.1564, 0.8436, 0.5593]], "relaxed_in": "r²SCAN", "starting_structure": "a calculated one, made by putting other elements into a structure from the Materials Project or the Crystallography Open Database and relaxing it with the learned potential PET-OMat"}, "ground_state": {"method": "r²SCAN", "program": "dft", "energy_above_hull_meV_per_atom": 0, "band_gap_eV": 0.0, "band_gap_with_spin_orbit_eV": 0.0, "magnetic_order": "antiferromagnetic"}, "notes_on_the_results": {"notes": ["The remaining notes are on the crystal's structure and ground state.", "The Ru ions lie on a symmetry axis and, by a rough count from the net moment, may have their d level partly filled, and no run started from a Jahn–Teller distortion that alternates from ion to ion. So r²SCAN could have missed a gap that needs such a distortion, or an order of the orbitals or charges."]}, "run_times": {"this_property": ["HSE06 single point with band energies, 2 runs (30 atoms, 49 k-points, bands at 8 k-points, spin-polarised): 8.7 to 9.6 min each on 32 vCPUs (AMD EPYC).", "PBEsol+U single point, 5 runs (30 atoms, 16 k-points, spin-polarised): 14 s to 2.5 min each on 4 vCPUs (AMD EPYC), summing to 4.2 min.", "PBEsol+U search for the lowest filling of the orbitals (30 atoms, 16 k-points, spin-polarised, light settings): 3.7 min on 4 vCPUs (AMD EPYC).", "Together these used 10 vCPU-hours."]}}